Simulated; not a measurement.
{"formula": "Ta3NbGe2C2", "space_group": "P3m1", "property": "electric field gradients and quadrupole couplings", "method": {"name": "r²SCAN", "program": "dft", "known_error": "In our tests on 74 crystals, 83 quadrupole couplings of various elements lay typically 10% from the measured ones, and within 25% four times in five, though small ones can be far off."}, "notes": ["The gradients are for atoms at rest. Vzz is the tensor's principal value of largest size. A coupling is the size of eQVzz/h, for the isotope's tabulated quadrupole moment Q (Stone, IAEA, INDC(NDS)-0833, 2021). A site's number counts its element's sites in the structure's order.", "Spin–orbit coupling is left out, which can move the gradients at and beside Ta. In our tests it moved some heavy elements' by next to nothing, and Bi's in Bi₂Se₃ by over half."], "caution": "Some of these results are doubtful; see the notes after them.", "values": {"sites": {"Ta1": {"Vzz_1e21_V_per_m2": null}, "Ta2": {"Vzz_1e21_V_per_m2": -0.8, "asymmetry": 0.0, "isotope": "181Ta", "quadrupole_coupling_size_MHz": 61.2, "highest_NQR_line_MHz": 13.1}, "Ta3": {"Vzz_1e21_V_per_m2": -1.13, "asymmetry": 0.0, "isotope": "181Ta", "quadrupole_coupling_size_MHz": 87.0, "highest_NQR_line_MHz": 18.6}, "Nb": {"Vzz_1e21_V_per_m2": 0.22, "asymmetry": 0.0, "Vzz_axis": "along c", "isotope": "93Nb", "quadrupole_coupling_size_MHz": 1.72, "highest_NQR_line_MHz": 0.287}, "Ge1": {"Vzz_1e21_V_per_m2": -12.1, "asymmetry": 0.0, "isotope": "73Ge", "quadrupole_coupling_size_MHz": 57.5, "highest_NQR_line_MHz": 9.58}, "Ge2": {"Vzz_1e21_V_per_m2": -11.0, "asymmetry": 0.0, "isotope": "73Ge", "quadrupole_coupling_size_MHz": 52.1, "highest_NQR_line_MHz": 8.68}, "C1": {"Vzz_1e21_V_per_m2": -0.08, "asymmetry": 0.0}, "C2": {"Vzz_1e21_V_per_m2": -0.01}}}, "structure": {"cell": {"a": 3.258, "c": 12.349}, "sites": [["Ta", "1a", 0, 0, 0], ["Ta", "1a", 0, 0, 0.3119], ["Ta", "1b", "1/3", "2/3", 0.4986], ["Nb", "1b", "1/3", "2/3", 0.8124], ["Ge", "1a", 0, 0, 0.6555], ["Ge", "1b", "1/3", "2/3", 0.156], ["C", "1c", "2/3", "1/3", 0.4052], ["C", "1c", "2/3", "1/3", 0.908]], "relaxed_in": "r²SCAN", "starting_structure": "a calculated one, made by putting other elements into a structure from the Materials Project or the Crystallography Open Database and relaxing it with the learned potential PET-OMat"}, "ground_state": {"method": "r²SCAN", "program": "dft", "energy_above_hull_meV_per_atom": 18, "magnetic_order": "none"}, "notes_on_the_results": {"notes": ["In 10²¹ V/m², Vzz comes out as −0.13 (asymmetry 0.00) at Ta1. That isn't given as a value, since it changes much with the k-points.", "At Nb, a coarser mesh of k-points changes the gradient by 13%.", "By Löwdin's projections, Nb's d orbitals hold 4.20 electrons, and dxy + dx²−y² − (dxz + dyz)/2 − dz² is −0.04, with z along the axis of Vzz. These counts move charge from anions to cations, so they compare only between sites with like neighbours, and to about 0.03 electron. A positive imbalance makes Vzz more positive, but uneven p orbitals, which aren't counted, often outweigh it.", "At Ta2, Ta3, Ge1, Ge2, C1 and C2, a coarser mesh of k-points may change the gradient by up to a quarter, or by 0.04 × 10²¹ V/m² where it is small.", "At C2 the asymmetry comes out as 0.00. Only Vzz is given as a value, and it shows only that the gradient is near zero, since in a metal so small a one may be mostly the k-mesh's noise."]}, "run_times": {"this_property": ["r²SCAN single point with electric field gradients (8 atoms, 4,375 k-points): 24 s on 16 vCPUs (AMD EPYC).", "r²SCAN single point with electric field gradients (8 atoms, 1,764 k-points): 51 s on 4 vCPUs (AMD EPYC).", "r²SCAN single point (8 atoms, 900 k-points): 26 s on 4 vCPUs (AMD EPYC).", "Together these used 12 vCPU-minutes."]}}